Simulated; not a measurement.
{"formula": "LaV3O9", "space_group": "C222_1", "property": "Raman spectrum", "method": {"name": "harmonic modes at Γ, from force constants, Born charges and Raman tensors by perturbation theory in r²SCAN, with Placzek's formula for a powder's areas at 532 nm and 300 K, off resonance", "program": "The DFT code, with our own scripts for the modes, their symmetries and their areas", "known_error": "In our tests on 40 insulators, half of 110 measured Raman lines were met within 1.4%, and nine in ten within 7%; the line of largest area was the one that is measured strongest in 8 of 10 crystals (whose spectra we took from memory), and no efficiency was set against a measured one."}, "notes": ["Strongest means of largest area. Widths aren't calculated, and a narrow line may stand taller.", "Only a few kinds of bond are examined in naming a mode's motion, so it may also stretch others.", "Stability away from Γ wasn't calculated.", "The remaining notes are on the crystal's structure and ground state.", "In our tests on thirteen oxides of pentavalent V, the gap in r²SCAN was from 13% narrower than the measured one to 30% wider, and more often wider."], "caution": "The crystal's structure or ground state is in some doubt; see the notes after the results.", "structure": {"cell": {"a": 9.054, "b": 11.967, "c": 7.758}, "sites": [["La", "4a", 0.1125, 0, 0], ["V", "4a", 0.7482, 0, 0], ["V", "8c", 0.02, 0.3226, 0.4645], ["O", "4b", 0, 0.3672, 0.25], ["O", "8c", 0.0053, 0.186, 0.4776], ["O", "8c", 0.1349, 0.3883, 0.9361], ["O", "8c", 0.1414, 0.0221, 0.6696], ["O", "8c", 0.1799, 0.3704, 0.537]], "relaxed_in": "r²SCAN", "starting_structure": "a calculated one from the Alexandria database"}, "values": {"lines_allowed_by_symmetry": 75, "strongest_line_cm-1": 995, "strongest_line_percent_of_area": 22, "strongest_line_efficiency_1e-9_per_cm_per_sr": 350, "total_efficiency_1e-9_per_cm_per_sr": 1600, "lines": [{"frequency_cm-1": 23, "symmetry": "B1", "area_percent_of_strongest": null, "kinetic_energy_and_motion": "O 45%, V 38%, La 17%"}, {"frequency_cm-1": 42, "symmetry": "B1", "area_percent_of_strongest": null, "kinetic_energy_and_motion": "O 75%"}, {"frequency_cm-1": 48, "symmetry": "B3", "area_percent_of_strongest": null, "kinetic_energy_and_motion": "O 59%, V 39%"}, {"frequency_cm-1": 53, "symmetry": "B2", "area_percent_of_strongest": "<1", "kinetic_energy_and_motion": "O 80%"}, {"frequency_cm-1": 64, "symmetry": "B1", "area_percent_of_strongest": 1, "kinetic_energy_and_motion": "O 55%, V 27%, La 18%"}, {"frequency_cm-1": 66, "symmetry": "A", "area_percent_of_strongest": 20, "kinetic_energy_and_motion": "La 42%, O 32%, V 27%"}, {"frequency_cm-1": 81, "symmetry": "B1", "area_percent_of_strongest": "<1", "kinetic_energy_and_motion": "La 54%, O 23%, V 23%"}, {"frequency_cm-1": 84, "symmetry": "B2", "area_percent_of_strongest": "<1", "kinetic_energy_and_motion": "La 57%, O 33%"}, {"frequency_cm-1": 91, "symmetry": "A", "area_percent_of_strongest": 27, "kinetic_energy_and_motion": "O 79%, V 21%"}, {"frequency_cm-1": 92, "symmetry": "B3", "area_percent_of_strongest": "<1", "kinetic_energy_and_motion": "O 69%, V 23%"}, {"frequency_cm-1": 98, "symmetry": "B2", "area_percent_of_strongest": 2, "kinetic_energy_and_motion": "O 60%, La 25%"}, {"frequency_cm-1": 100, "symmetry": "B1", "area_percent_of_strongest": 8, "kinetic_energy_and_motion": "O 72%, V 16%"}, {"frequency_cm-1": 111, "symmetry": "B2", "area_percent_of_strongest": "<1", "kinetic_energy_and_motion": "O 45%, V 28%, La 27%"}, {"frequency_cm-1": 129, "symmetry": "A", "area_percent_of_strongest": 10, "kinetic_energy_and_motion": "O 51%, V 26%, La 22%"}, {"frequency_cm-1": 140, "symmetry": "B3", "area_percent_of_strongest": "<1", "kinetic_energy_and_motion": "O 53%, V 27%, La 19%"}, {"frequency_cm-1": 150, "symmetry": "B2", "area_percent_of_strongest": 7, "kinetic_energy_and_motion": "O 47%, V 42%"}, {"frequency_cm-1": 161, "symmetry": "B1", "area_percent_of_strongest": "<1", "kinetic_energy_and_motion": "O 46%, V 40%"}, {"frequency_cm-1": 164, "symmetry": "B1", "area_percent_of_strongest": "<1", "kinetic_energy_and_motion": "O 53%, La 35%"}, {"frequency_cm-1": 166, "symmetry": "B2", "area_percent_of_strongest": 1, "kinetic_energy_and_motion": "O 47%, La 35%, V 19%"}, {"frequency_cm-1": 167, "symmetry": "A", "area_percent_of_strongest": 20, "kinetic_energy_and_motion": "O 46%, V 28%, La 25%"}, {"frequency_cm-1": 172, "symmetry": "B3", "area_percent_of_strongest": 1, "kinetic_energy_and_motion": "O 45%, La 34%, V 20%"}, {"frequency_cm-1": 177, "symmetry": "A", "area_percent_of_strongest": 3, "kinetic_energy_and_motion": "O 78%"}, {"frequency_cm-1": 193, "symmetry": "B1", "area_percent_of_strongest": "<1", "kinetic_energy_and_motion": "O 88%"}, {"frequency_cm-1": 195, "symmetry": "B3", "area_percent_of_strongest": 6, "kinetic_energy_and_motion": "O 82%, V 18%"}, {"frequency_cm-1": 196, "symmetry": "B2", "area_percent_of_strongest": 4, "kinetic_energy_and_motion": "O 72%, V 26%"}, {"frequency_cm-1": 208, "symmetry": "B3", "area_percent_of_strongest": 6, "kinetic_energy_and_motion": "O 93%"}, {"frequency_cm-1": 222, "symmetry": "A", "area_percent_of_strongest": 21, "kinetic_energy_and_motion": "O 82%, V 18%"}, {"frequency_cm-1": 225, "symmetry": "B3", "area_percent_of_strongest": 1, "kinetic_energy_and_motion": "O 74%, V 26%"}, {"frequency_cm-1": 232, "symmetry": "B2", "area_percent_of_strongest": 4, "kinetic_energy_and_motion": "O 81%, V 18%"}, {"frequency_cm-1": 235, "symmetry": "B1", "area_percent_of_strongest": 4, "kinetic_energy_and_motion": "O 77%, V 22%"}, {"frequency_cm-1": 236, "symmetry": "B2", "area_percent_of_strongest": 3, "kinetic_energy_and_motion": "O 81%, V 18%"}, {"frequency_cm-1": 237, "symmetry": "A", "area_percent_of_strongest": 3, "kinetic_energy_and_motion": "O 89%"}, {"frequency_cm-1": 241, "symmetry": "B1", "area_percent_of_strongest": 10, "kinetic_energy_and_motion": "O 63%, V 37%"}, {"frequency_cm-1": 261, "symmetry": "A", "area_percent_of_strongest": 8, "kinetic_energy_and_motion": "O 78%, V 21%"}, {"frequency_cm-1": 272, "symmetry": "B1", "area_percent_of_strongest": 2, "kinetic_energy_and_motion": "O 92%"}, {"frequency_cm-1": 278, "symmetry": "B2", "area_percent_of_strongest": 2, "kinetic_energy_and_motion": "O 88%"}, {"frequency_cm-1": 285, "symmetry": "B3", "area_percent_of_strongest": "<1", "kinetic_energy_and_motion": "O 96%"}, {"frequency_cm-1": 313, "symmetry": "B3", "area_percent_of_strongest": "<1", "kinetic_energy_and_motion": "O 83%, V 17%"}, {"frequency_cm-1": 313, "symmetry": "A", "area_percent_of_strongest": 2, "kinetic_energy_and_motion": "O 95%"}, {"frequency_cm-1": 318, "symmetry": "B2", "area_percent_of_strongest": "<1", "kinetic_energy_and_motion": "O 87%"}, {"frequency_cm-1": 319, "symmetry": "B1", "area_percent_of_strongest": "<1", "kinetic_energy_and_motion": "O 81%, V 19%"}, {"frequency_cm-1": 333, "symmetry": "B1", "area_percent_of_strongest": 15, "kinetic_energy_and_motion": "O 89%"}, {"frequency_cm-1": 334, "symmetry": "B2", "area_percent_of_strongest": 3, "kinetic_energy_and_motion": "O 81%, V 19%"}, {"frequency_cm-1": 340, "symmetry": "A", "area_percent_of_strongest": 5, "kinetic_energy_and_motion": "O 80%, V 20%"}, {"frequency_cm-1": 341, "symmetry": "B2", "area_percent_of_strongest": "<1", "kinetic_energy_and_motion": "O 80%, V 20%"}, {"frequency_cm-1": 341, "symmetry": "B3", "area_percent_of_strongest": "<1", "kinetic_energy_and_motion": "O 88%"}, {"frequency_cm-1": 347, "symmetry": "A", "area_percent_of_strongest": 4, "kinetic_energy_and_motion": "O 88%"}, {"frequency_cm-1": 367, "symmetry": "B1", "area_percent_of_strongest": 3, "kinetic_energy_and_motion": "O 83%, V 17%"}, {"frequency_cm-1": 373, "symmetry": "B3", "area_percent_of_strongest": 3, "kinetic_energy_and_motion": "O 79%, V 21%"}, {"frequency_cm-1": 378, "symmetry": "A", "area_percent_of_strongest": 28, "kinetic_energy_and_motion": "O 87%"}, {"frequency_cm-1": 411, "symmetry": "B3", "area_percent_of_strongest": "<1", "kinetic_energy_and_motion": "O 84%, V 16%"}, {"frequency_cm-1": 524, "symmetry": "A", "area_percent_of_strongest": 24, "kinetic_energy_and_motion": "O 53%, V 47%"}, {"frequency_cm-1": 526, "symmetry": "B2", "area_percent_of_strongest": "<1", "kinetic_energy_and_motion": "V 52%, O 47%"}, {"frequency_cm-1": 552, "symmetry": "B3", "area_percent_of_strongest": 1, "kinetic_energy_and_motion": "O 65%, V 35%"}, {"frequency_cm-1": 581, "symmetry": "A", "area_percent_of_strongest": 2, "kinetic_energy_and_motion": "O 52%, V 48%"}, {"frequency_cm-1": 605, "symmetry": "B1", "area_percent_of_strongest": "<1", "kinetic_energy_and_motion": "O 52%, V 48%; stretches V–O"}, {"frequency_cm-1": 631, "symmetry": "B2", "area_percent_of_strongest": "<1", "kinetic_energy_and_motion": "V 53%, O 47%; stretches V–O"}, {"frequency_cm-1": 688, "symmetry": "B1", "area_percent_of_strongest": "<1", "kinetic_energy_and_motion": "O 80%, V 20%; stretches V–O"}, {"frequency_cm-1": 751, "symmetry": "B2", "area_percent_of_strongest": "<1", "kinetic_energy_and_motion": "O 75%, V 25%; stretches V–O"}, {"frequency_cm-1": 760, "symmetry": "B3", "area_percent_of_strongest": "<1", "kinetic_energy_and_motion": "O 71%, V 29%; stretches V–O"}, {"frequency_cm-1": 796, "symmetry": "A", "area_percent_of_strongest": 31, "kinetic_energy_and_motion": "O 70%, V 30%; stretches V–O"}, {"frequency_cm-1": 831, "symmetry": "B1", "area_percent_of_strongest": "<1", "kinetic_energy_and_motion": "O 67%, V 33%; stretches V–O"}, {"frequency_cm-1": 838, "symmetry": "B1", "area_percent_of_strongest": 3, "kinetic_energy_and_motion": "O 68%, V 32%; stretches V–O"}, {"frequency_cm-1": 879, "symmetry": "B2", "area_percent_of_strongest": 5, "kinetic_energy_and_motion": "O 67%, V 33%; stretches V–O"}, {"frequency_cm-1": 893, "symmetry": "B3", "area_percent_of_strongest": 4, "kinetic_energy_and_motion": "O 70%, V 30%; stretches V–O"}, {"frequency_cm-1": 895, "symmetry": "A", "area_percent_of_strongest": 23, "kinetic_energy_and_motion": "O 64%, V 35%; stretches V–O"}, {"frequency_cm-1": 896, "symmetry": "B3", "area_percent_of_strongest": "<1", "kinetic_energy_and_motion": "O 74%, V 26%; stretches V–O"}, {"frequency_cm-1": 910, "symmetry": "B1", "area_percent_of_strongest": 1, "kinetic_energy_and_motion": "O 64%, V 36%; stretches V–O"}, {"frequency_cm-1": 916, "symmetry": "B2", "area_percent_of_strongest": "<1", "kinetic_energy_and_motion": "O 65%, V 34%; stretches V–O"}, {"frequency_cm-1": 926, "symmetry": "A", "area_percent_of_strongest": 20, "kinetic_energy_and_motion": "O 94%; stretches V–O"}, {"frequency_cm-1": 927, "symmetry": "B3", "area_percent_of_strongest": 1, "kinetic_energy_and_motion": "O 88%; stretches V–O"}, {"frequency_cm-1": 968, "symmetry": "B2", "area_percent_of_strongest": "<1", "kinetic_energy_and_motion": "O 85%, V 15%; stretches V–O"}, {"frequency_cm-1": 974, "symmetry": "B1", "area_percent_of_strongest": "<1", "kinetic_energy_and_motion": "O 95%; stretches V–O"}, {"frequency_cm-1": 982, "symmetry": "B3", "area_percent_of_strongest": "<1", "kinetic_energy_and_motion": "O 93%; stretches V–O"}, {"frequency_cm-1": 995, "symmetry": "A", "area_percent_of_strongest": 100, "kinetic_energy_and_motion": "O 81%, V 19%; stretches V–O"}], "optical_modes_by_where_symmetry_allows_them": {"Raman": "18A", "Raman and infrared": "20B1 + 19B2 + 18B3"}, "mean_electronic_permittivity": 3.67}, "ground_state": {"method": "r²SCAN", "program": "dft", "energy_above_hull_meV_per_atom": 34, "magnetic_order": "none"}, "notes_on_the_results": {"notes": ["Its lines under 50 cm⁻¹ aren't counted among the strongest, in the shares or in the efficiencies. They lie close to the laser's own line, and their areas go nearly as the inverse square of an unsure frequency. As calculated, and in percent of the strongest line above 50 cm⁻¹, those areas are 4 at 23, under 1 at 42 and 4 at 48 cm⁻¹.", "In the vibration at 995 cm⁻¹, with the largest move of an atom taken as 0.1 Å, the first-order changes of length include −0.04 to +0.12 Å for V–O (1.64 to 1.78 Å long, and changing most at 1.64) and −0.09 to −0.01 Å for La–O (2.45 to 2.66 Å long, and changing most at 2.47).", "For the three strongest lines above 50 cm⁻¹, the sites with at least 15% of the kinetic energy are: O2 (47%) and O5 (21%) in the A line at 995 cm⁻¹; O3 (41%), O4 (19%) and V1 (19%) in the A line at 796 cm⁻¹; O4 (75%) in the A line at 378 cm⁻¹. An element's sites are numbered in the structure's order.", "Polar modes are given at their transverse frequencies, with only the Raman area that is scattered within about 15 cm⁻¹ of those. Their longitudinal and oblique waves scatter at other frequencies, up to 1039 cm⁻¹, and are left out of the lines, the total and the shares.", "The remaining notes are on the crystal's structure and ground state.", "Another structure of this formula, one from the Materials Project in space group P2_1/m, lies 19 meV per atom below the crystal."]}, "run_times": {"this_property": ["r²SCAN DFPT Γ-point phonons, permittivity and Born charges with their ground state (26 atoms, 3×3×3 k-mesh, further k-points of its own for the field's response): 2.1 min on 16 vCPUs (AMD EPYC).", "r²SCAN DFPT Raman tensors and χ⁽²⁾ with their ground state (26 atoms, 2×2×2 k-mesh, 3×3×3 k-mesh for the density and further k-points of its own for the field's response): 2.4 min on 16 vCPUs (Intel Xeon).", "Together these used 72 vCPU-minutes."]}}